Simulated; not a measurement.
{"formula": "Y3Ga5O12", "space_group": "Ia-3d", "property": "the elastic constants, and the bulk, shear and Young's moduli", "method": {"name": "small strains, starting from the crystal as relaxed in PBEsol", "program": "our DFT code", "run_in": "PBEsol", "as_run": ["Our DFT code strained the relaxed crystal, in PBEsol."], "in_general": "The cell is strained slightly along each independent direction, its atoms are relaxed, and the elastic constants are read from the stresses, in the ground state's own method and magnetic order. The moduli are Hill's means for a dense polycrystal at 0 K. They say how a perfect crystal gives at first, and nothing of when it yields or breaks. Our DFT code, VASP or ABINIT gives the forces and stresses, and our own scripts fit the constants to them. Outside our DFT code they also relax the atoms, and they correct VASP's stress for its cutoff."}, "notes": ["Our DFT code strained the relaxed crystal, in PBEsol."], "values": {"bulk_modulus_in_GPa": 169, "shear_modulus_in_GPa": 84, "Young's_modulus_in_GPa": 217}, "structure": {"cell": {"a": 12.26}, "sites": [["Y", "24c", 0.125, 0, 0.25], ["Ga", "16a", 0, 0, 0], ["Ga", "24d", 0.375, 0, 0.25], ["O", "96h", 0.027, 0.0562, 0.6501]], "relaxed_in": "PBEsol", "starting_structure": "a measured one from the Crystallography Open Database"}, "notes_on_the_results": {"notes": ["Elastic constants in GPa (atoms relaxed under strains of about 1%): C₁₁ = 274, C₁₂ = 117, C₄₄ = 88.2.", "A polycrystal, by Hill's mean: bulk modulus 169 GPa, shear modulus 84.3 GPa, Young's modulus 217 GPa, Poisson's ratio 0.29."]}, "run_times": {"this_calculation": ["Our DFT code, PBEsol relaxation in a fixed cell for the elastic constants, 2 runs (80 atoms, 3×3×3 k-mesh, 6 steps): 82 s to 1.7 min each on 16 vCPUs (AMD EPYC)."]}}